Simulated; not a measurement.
{"formula": "V3AsN", "space_group": "Cmcm", "property": "relaxed structure and formation energy", "method": {"name": "r²SCAN", "program": "dft", "known_error": "On magnetic metals in our tests, it missed measured formation enthalpies by 0.08 eV per atom and volumes by 2% on average. Its competing phases and elements may have used any of our builds. Put on one zero, their energies agreed within 0.13 meV per atom in nine of ten, but about one magnetic run in fifty ended in another state."}, "notes": ["A learned potential took the relaxation's first steps, and DFT finished it. No distortion of lower symmetry was looked for, except any that an order of spins or orbitals brings, so the crystal may be unstable against one.", "The hull is built from a list of measured and predicted phases of these elements, in the same method. Most of those were relaxed by a learned potential and then loosely by DFT, which in a few left the potential's cell as it was.", "In our tests the cohesive energies of 22 transition metals missed by 0.4 eV per atom on average, and a compound carries its elements' errors in proportion.", "The states at the Fermi level are averaged over about 0.1 eV.", "A label such as V1 counts that element's sites, in the structure's order.", "The formation energy is relative to bcc V, black As (not its usual form) and N₂ molecules.", "Our list of phases has no other structure of this formula, so none was compared.", "r²SCAN can give a metal moments that are too large, or that the real one lacks, and can choose the wrong order."], "values": {"formation_energy_eV_per_atom": -0.859, "energy_above_hull_meV_per_atom": 61, "cohesive_energy_eV_per_atom": 5.19, "band_gap_eV": 0.0, "states_at_fermi_level_per_eV_per_atom": 0.6, "unenhanced_sommerfeld_coefficient_mJ_per_K2_per_mol_of_atoms": 1.41, "density_g_per_cm3": 6.62, "volume_Å3_per_atom": 12.13, "magnetic_order": "antiferromagnetic", "kind_of_order_is_decided_in_this_method": true, "net_moment_μB_per_formula_unit": 0.0, "dimensions_of_bonding": 3, "is_polar": false, "nearest_neighbours_Å": {"V–N": 1.92, "V–As": 2.56}, "neighbours": {"V1": "2 N at 1.92 Å (154° apart), 3 As (2 at 2.56 and 1 at 3.02 Å) and 10 V (4 at 2.74, 4 at 2.89 and 2 at 3.24 Å)", "V2": "2 N at 2.05 Å (104° apart), 10 V at 2.52 to 3.24 Å and 3 As (1 at 2.57 and 2 at 2.60 Å)", "As": "9 V (8 at 2.56 to 2.60 and 1 at 3.02 Å)", "N": "6 V (2 at 1.92 and 4 at 2.05 Å)"}, "lowest_mixture_of_other_formulas": [{"formula": "V2N", "space_group": "P-31m", "share_of_atoms": 0.6, "formation_energy_eV_per_atom": -1.094, "structure_is_from": "the Materials Project"}, {"formula": "VAs", "space_group": "Cmcm", "share_of_atoms": 0.4, "formation_energy_eV_per_atom": -0.658, "structure_is_from": "the Materials Project"}], "energy_above_that_mixture_meV_per_atom": 61}, "measured": ["Measured: band gap 0 eV (filled Re3B type, a metal, no gap)."], "structure": {"cell": {"a": 3.239, "b": 9.996, "c": 7.494}, "sites": [["V", "4c", 0, 0.0435, 0.25], ["V", "8f", 0, 0.3799, 0.0519], ["As", "4c", 0, 0.7412, 0.25], ["N", "4a", 0, 0, 0]], "relaxed_in": "r²SCAN", "before_relaxation": {"source": "a calculated one from the Materials Project", "space_group": "Cmcm", "cell": {"a": 3.116, "b": 10.228, "c": 7.551}, "sites": [["V", "4c", 0, 0.0435, 0.25], ["V", "8f", 0, 0.3756, 0.0483], ["As", "4c", 0, 0.7422, 0.25], ["N", "4a", 0, 0, 0]]}}, "notes_on_the_results": {"notes": ["Through its 3 As and 2 N, V1 shares edges with 10 V, and corners with 14 V (V–As/N–V 79 to 180°). Through its 3 As and 2 N, V2 shares edges with 11 V, and corners with 12 V (V–N/As–V 115 to 180°).", "The relaxed crystal is itself among the listed phases, one from the Materials Project, and the Materials Project or the COD lists a sample in its space group."]}, "run_times": {"relaxation_and_ground_state": ["r²SCAN single point, 14 runs (10 atoms): from 12 s (80 k-points, spin-polarised) to 70 s (432 k-points, spin-polarised, light settings) on 4 vCPUs, summing to 7.6 min.", "r²SCAN single point, 6 runs (spin-polarised): from 10 s (20 atoms, 200 k-points, light settings) to 27 s (10 atoms, 750 k-points) on 16 vCPUs (AMD EPYC), summing to 1.9 min.", "r²SCAN relaxation, 6 runs (10 atoms): from 12 s (800 k-points, 5 steps) to 36 s (324 k-points, spin-polarised, 9 steps) on 16 vCPUs (AMD EPYC), summing to 2.6 min.", "r²SCAN single point with band energies (10 atoms, 750 k-points, bands at 318 k-points, spin-polarised): 41 s on 16 vCPUs (AMD EPYC).", "Together these used 1.9 vCPU-hours."]}}